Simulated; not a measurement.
{"formula": "CsEr2Cu3Se5", "space_group": "Cmcm", "property": "Bader charges", "method": {"name": "r²SCAN, with Bader's analysis of the density", "program": "our DFT code", "known_error": "In our tests on ten compounds of lanthanides with 4f in the core, our DFT code's charge on the lanthanide was 0.03 to 0.08 e higher than VASP's, and no other element's differed by more."}, "notes": ["Sites are numbered by element in the order of the structure's list, and are given only where an element's atoms differ by 0.05 e or more.", "A Bader charge is not an oxidation state: in a salt it's usually smaller, and in an alloy it also counts how the atoms share the space.", "Our own script averages the atoms' charges, and gives any maximum of the density on a bond between two like atoms of a non-metal or metalloid to those atoms.", "The remaining notes are on the crystal's structure and ground state.", "Er is calculated as trivalent, with its 4f electrons held in the core, so their moment and levels are left out. Its PAW file is pslibrary's, regenerated with an added f projector that was set by agreement with VASP.", "r²SCAN puts Cu's and Ag's filled d levels too high, so such a compound's gap is typically 0.6 to 1.1 eV too narrow, and can close."], "structure": {"cell": {"a": 4.09, "b": 14.577, "c": 17.254}, "sites": [["Cs", "4c", 0, 0.0609, 0.25], ["Er", "8f", 0, 0.1932, 0.5919], ["Cu", "4c", 0, 0.344, 0.25], ["Cu", "8f", 0, 0.4184, 0.5316], ["Se", "4c", 0, 0.7628, 0.25], ["Se", "8f", 0, 0.1683, 0.0689], ["Se", "8f", 0, 0.4372, 0.1121]], "relaxed_in": "r²SCAN", "starting_structure": "a measured one from the Crystallography Open Database"}, "values": {"mean_charges_e": {"Cs": 0.78, "Er": 1.87, "Cu": 0.36, "Se": -1.12}, "charges_of_unlike_sites_e": {"Cu1": 0.33, "Cu2": 0.38, "Se1": -1.07, "Se2": -1.18, "Se3": -1.1}, "mean_basin_volumes_Å3": {"Cs": 33.3, "Er": 15.3, "Cu": 15.0, "Se": 29.7}}, "ground_state": {"method": "r²SCAN", "program": "our DFT code", "energy_above_hull_meV_per_atom": 6, "magnetic_order_without_4f_moments": "none"}, "run_times": {"this_property": ["Our DFT code, r²SCAN single point with Bader charges (22 atoms, 96 k-points): 36 s on 16 vCPUs (AMD EPYC)."]}}